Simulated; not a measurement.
{"formula": "KHg5Cl11", "space_group": "C2/m", "property": "orbital make-up of the electronic states", "method": {"name": "r²SCAN+rVV10, with Löwdin's projections of the states", "program": "our DFT code", "known_error": "In our tests on 61 crystals, our DFT code and VASP agreed within 0.05 eV on a centre and 1 point on a share nine times in ten, but another choice of orbitals often changes a share by 10 to 60% of itself, and typically moves a centre by 0.1 eV, or by 0.3 for an early metal's d and 0.7 for a metal's p."}, "notes": ["Our DFT code projects the states on free atoms' orbitals, made orthogonal by Löwdin's method, and our own script averages over energy, so counts and shares are approximate.", "A shell's centre is the mean energy of the middle 80% of its filled states, over all its element's atoms, and its marks are the means around their 10% and 90% points. Its count includes its share of the bonds, so a formally empty shell has one too.", "Energies are from the valence-band top, and states are counted down to −17 eV. A shell may have gaps between its marks, so its centre is a mean and needn't be a level. Weight in a distant band can pull a mark far out, and the centre too.", "The shares of the highest filled and the lowest empty state are means over any states that are degenerate with them. Those within 0.3 eV can differ, since a flatter band nearby can outweigh that state.", "These states are calculated without spin–orbit coupling, which would split Hg 5d.", "The remaining notes are on the crystal's structure and ground state.", "The gap of a halide in r²SCAN+rVV10 is typically 25 to 35% too narrow, by our tests."], "caution": "Some of these results are doubtful; see the notes after them.", "values": {"filled_shells": {"K 3p": {"electrons_per_atom": 6.0, "centre_eV": -11.7, "lower_mark_eV": -11.8, "upper_mark_eV": -11.6}, "Hg 5d": {"electrons_per_atom": 9.9, "centre_eV": -5.3, "lower_mark_eV": -6.1, "upper_mark_eV": -3.7}, "Cl 3p": {"electrons_per_atom": 5.6, "centre_eV": -1.58, "lower_mark_eV": -4.2, "upper_mark_eV": -0.4}}, "shares_within_0.3_eV_of_the_valence_band_top_percent": {"Cl 3p": 87, "Hg 5d": 10, "the rest": 3}, "shares_within_0.3_eV_of_the_conduction_band_bottom_percent": {"Cl 3p": 32, "Hg 5d": 6, "the rest": 62}, "shares_of_the_highest_filled_state_percent": {"Cl 3p": 84, "Hg 5d": 12, "the rest": 4}, "shares_of_the_lowest_empty_state_percent": {"Cl 3p": 31, "Hg 5d": 6, "the rest": 63}}, "structure": {"cell": {"a": 11.513, "b": 13.869, "c": 6.423, "beta": 117.82}, "sites": [["K", "2a", 0, 0, 0], ["Hg", "2b", 0, 0.5, 0], ["Hg", "8j", 0.1854, 0.1703, 0.6872], ["Cl", "2c", 0, 0, 0.5], ["Cl", "4i", 0.3494, 0, 0.6031], ["Cl", "8j", 0.0764, 0.2216, 0.2938], ["Cl", "8j", 0.2079, 0.3771, 0.9185]], "relaxed_in": "r²SCAN+rVV10", "starting_structure": "a calculated one from the Materials Project"}, "ground_state": {"method": "r²SCAN+rVV10", "program": "our DFT code", "energy_above_hull_meV_per_atom": 0, "magnetic_order": "none"}, "notes_on_the_results": {"notes": ["The highest energy at which K 3p holds most of the states is −11.57 eV, and the next band begins 5.10 eV above that.", "The rest of the states lies in shells that aren't named, such as most elements' outer s, or in no orbital, as between the atoms. At the conduction-band bottom it is so large that the named shells are a poor description. Most metals' empty p shells aren't projected on, so their neighbours' counts and shares take in part of that weight."]}, "run_times": {"this_property": ["Our DFT code, r²SCAN+rVV10 single point with density of states (17 atoms, 45 k-points, 490-point k-mesh for the density of states): 32 s on 16 vCPUs (AMD EPYC)."]}}